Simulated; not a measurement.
{"formula": "Sc4Co2In5", "space_group": "P2/m", "property": "Bader charges", "method": {"name": "r²SCAN, with Bader's analysis of the density", "program": "our DFT code", "known_error": "In our tests on over 100 crystals, our DFT code's and VASP's mean charges of an element differed by 0.01 e in the median, and by about 0.3 e at most, in perchlorates, where our DFT code's match a calculation with all the electrons."}, "notes": ["Sites are numbered by element in the order of the structure's list, and are given only where an element's atoms differ by 0.05 e or more.", "A Bader charge is not an oxidation state: in a salt it's usually smaller, and in an alloy it also counts how the atoms share the space.", "Our own script averages the atoms' charges, and gives any maximum of the density on a bond between two like atoms of a non-metal or metalloid to those atoms.", "Electrons between the atoms, as in an electride, count as an atom's unless the density has a maximum there.", "The remaining notes are on the crystal's structure and ground state.", "r²SCAN can give a metal moments that are too large, or that the real one lacks, and can choose the wrong order."], "values": {"mean_charges_e": {"Sc": 1.44, "Co": -1.28, "In": -0.64}, "charges_of_unlike_sites_e": {"In1": -0.56, "In2": -0.67, "In3": -0.65}, "mean_basin_volumes_Å3": {"Sc": 12.0, "Co": 19.2, "In": 27.6}}, "structure": {"cell": {"a": 7.456, "b": 3.318, "c": 9.117, "beta": 95.31}, "sites": [["Sc", "2m", 0.2912, 0, 0.5641], ["Sc", "2m", 0.316, 0, 0.1621], ["Co", "2n", 0.4298, 0.5, 0.3744], ["In", "1b", 0, 0.5, 0], ["In", "2n", 0.0458, 0.5, 0.3329], ["In", "2n", 0.3459, 0.5, 0.8587]], "relaxed_in": "r²SCAN", "starting_structure": "a calculated one, made by putting other elements into a structure from the Materials Project or the Crystallography Open Database and relaxing it with the learned potential PET-OMat"}, "ground_state": {"method": "r²SCAN", "program": "our DFT code", "energy_above_hull_meV_per_atom": 0, "magnetic_order": "ferromagnetic"}, "run_times": {"this_property": ["Our DFT code, r²SCAN single point with Bader charges (11 atoms, 400 k-points, spin-polarised): 70 s on 16 vCPUs (AMD EPYC)."]}}